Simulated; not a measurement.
{"formula": "Sr2CaAg3", "space_group": "P-3m1", "property": "plasma frequency and Fermi velocity", "method": {"name": "r²SCAN", "program": "The DFT code and BoltzTraP2 26.3.1", "known_error": "In our tests on 28 metals, its plasma frequencies missed the measured ones by 13% in the median and were mostly too high, most of all in the magnets Fe and FeSn, at 1.7 and 2.6 times the measured."}, "notes": ["BoltzTraP2 interpolated the bands from 3923 irreducible k-points. The sums over the Fermi surface are at 300 K, without spin–orbit coupling. The plasma frequency is Drude's, unscreened. All electrons are taken to have one mean free path λ, which isn't calculated. Correlations that make electrons heavier are left out."], "structure": {"cell": {"a": 5.418, "c": 13.293}, "sites": [["Sr", "1a", 0, 0, 0], ["Sr", "1b", 0, 0, 0.5], ["Sr", "2d", "1/3", "2/3", 0.1714], ["Ca", "2d", "1/3", "2/3", 0.6642], ["Ag", "2c", 0, 0, 0.2555], ["Ag", "2d", "1/3", "2/3", 0.418], ["Ag", "2d", "1/3", "2/3", 0.9096]], "relaxed_in": "r²SCAN", "starting_structure": "a calculated one from the Alexandria database"}, "values": {"plasma_frequency_eV": 4.94, "rms_fermi_velocity_1e5_m_per_s": 5.85, "resistivity_times_mean_free_path_1e-16_ohm_m2": 12.9, "lowest_plasma_frequency_eV": 4.92, "highest_plasma_frequency_eV": 4.97, "resistivity_times_mean_free_path_along_best_axis_1e-16_ohm_m2": 12.7, "resistivity_times_mean_free_path_along_worst_axis_1e-16_ohm_m2": 13.2}, "ground_state": {"method": "r²SCAN", "program": "dft", "energy_above_hull_meV_per_atom": 63, "magnetic_order": "none"}, "notes_on_the_results": {"notes": ["The plasma frequency is 4.92 eV in the ab plane and 4.97 along c, with a root mean square of 4.94. On their own k-mesh, these sums have 0.77 states per eV and atom at the Fermi level.", "The resistivity times λ is 12.7 × 10⁻¹⁶ Ω m² in the ab plane and 13.2 along c, with a harmonic mean of 12.9."]}, "run_times": {"this_property": ["r²SCAN single point with band energies (12 atoms, 144 k-points, bands at 31 k-points): 42 s on 4 vCPUs (Intel Xeon).", "r²SCAN single point with band energies, 15 runs (12 atoms, 144 k-points): from 16 s (bands at 449 k-points) to 71 s (bands at 320 k-points) on 16 vCPUs, summing to 10 min.", "BoltzTraP2, band interpolation and Boltzmann transport, 5 runs (12 atoms): from 5 s (7 bands, 31 irreducible k-points) to 14 s (8 bands, 1,429 irreducible k-points) on 4 vCPUs (Intel Xeon), summing to 36 s.", "BoltzTraP2, band interpolation and Boltzmann transport (12 atoms, 8 bands, 3,923 irreducible k-points): 1.7 min on 32 vCPUs (AMD EPYC).", "Together these used 3.7 vCPU-hours."]}}